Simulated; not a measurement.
{"material": "amorphous La₀.₇Lu₀.₃O₁.₀₉N₀.₂₇ on GaN", "family": "amorphous insulators on GaN and silicon carbide", "design": {"channel": "GaN", "host": "La", "guest": "Lu", "share": 0.3, "nitrogen": 0.2}, "what": "one cell of amorphous La₀.₇Lu₀.₃O₁.₀₉N₀.₂₇", "formula": "La28Lu12N10O45", "method": "Quenched from the melt with the learned potential PET-MAD, which also gave the vibrations, and relaxed with its cell in r²SCAN (our DFT code). The gap with vibrations is from one snapshot, so its difference from the gap at rest is noisy. A gap is at Γ. It passes over one filled level for every 20 anions, and up to as many empty ones that are spread over fewer than ten atoms. The optical permittivity is from r²SCAN in VASP.", "check_against_measurements": {"summary": "Barriers for holes were compared with 18 photoemission values from three groups, mostly of simple oxides on GaN. A change of insulator within one group's values was 0.63 eV off, against 1.03 eV for predicting no change, but among the metal oxides alone it was hardly better than predicting no change. Barriers for electrons failed the same check (1.6 eV off, no better than no change), and oxynitrides, the interface's own dipole and the other properties are unchecked.", "properties": {"barrier for holes": {"bar": "missed, with an error in a change of 0.63 eV, where 0.5 was allowed and predicting no change gives 1.03", "least_change_taken_as_resolved": "0.65 eV"}}, "failed": {"barrier for electrons": "an error in a change of 1.63 eV, against a bar of 0.50 and 1.60 for predicting no change"}}, "known_limit": "Against 12 measured cases on GaN and SiC, ten of this method's conduction edges were within about 0.8 eV, as often high as low. MgO's was about 3 eV too low, and that of an oxide of Al and Ti 1.5 eV too high. So a change in the barrier for electrons between insulators was no better than predicting none.", "caveats": ["By our own rule, a cell is partly crystallised if its cations' strongest Bragg peak is over half a perfect crystal's. Glassy ones have 0.15 to 0.4 of it, and some lie between.", "The hybrid's gaps of these glasses can miss those of real films by about 2 eV either way. Silica's is 9.9 eV against a measured 8.9 (Afanas'ev and Stesmans, 2000), and MgO's barriers on GaN are 2.3 eV for holes and 0.1 for electrons, against a measured 1.2 and 2.8 (Supardan and colleagues, 2019)."], "quench_ps": 13.8, "partly_crystallised": false, "density_g_cm3": 6.673, "optical_permittivity_zz": 4.492, "gap_ev": {"r2scan": 2.48, "hse06": 3.208, "dielectric_dependent_pbe0": 3.734, "dielectric_dependent_pbe0_with_vibrations": 3.607}, "cations": {"La": {"anions_around": 5.786, "median_bond_angstrom": 2.45}, "Lu": {"anions_around": 5.083, "median_bond_angstrom": 2.207}}, "largest_force_left_ev_angstrom": 0.045, "structure_from_learned_potential": {"lattice_angstrom": [[11.877, 0.0, 0.0], [0.0, 11.877, 0.0], [0.0, 0.0, 11.877]], "sites_fractional": [["La", 0.4337, 0.6359, 0.5827], ["O", 0.9673, 0.531, 0.499], ["La", 0.482, 0.8417, 0.0321], ["La", 0.9002, 0.3314, 0.0541], ["O", 0.1241, 0.7621, 0.4575], ["La", 0.9729, 0.0388, 0.0797], ["La", 0.058, 0.1627, 0.4666], ["O", 0.3635, 0.7736, 0.7064], ["O", 0.7875, 0.6029, 0.9588], ["Lu", 0.7598, 0.2995, 0.8105], ["O", 0.7363, 0.3973, 0.4261], ["O", 0.659, 0.9478, 0.499], ["O", 0.7636, 0.4762, 0.721], ["La", 0.4693, 0.2571, 0.1364], ["O", 0.4477, 0.2361, 0.4897], ["La", 0.2516, 0.8961, 0.5911], ["O", 0.1043, 0.9708, 0.9446], ["La", 0.5513, 0.3776, 0.6161], ["O", 0.5845, 0.85, 0.8616], ["N", 0.1328, 0.5444, 0.699], ["O", 0.8418, 0.157, 0.4248], ["Lu", 0.8366, 0.4071, 0.5706], ["O", 0.236, 0.0585, 0.4796], ["La", 0.6813, 0.0548, 0.1583], ["La", 0.538, 0.8994, 0.6695], ["Lu", 0.2223, 0.111, 0.9663], ["O", 0.44, 0.7211, 0.2216], ["La", 0.2813, 0.6925, 0.3413], ["N", 0.0795, 0.2112, 0.0269], ["N", 0.8463, 0.132, 0.8259], ["O", 0.5198, 0.4448, 0.1538], ["La", 0.8059, 0.0798, 0.6209], ["N", 0.3125, 0.2614, 0.2477], ["N", 0.4348, 0.2774, 0.73], ["La", 0.3709, 0.5684, 0.0842], ["O", 0.7926, 0.9042, 0.7153], ["N", 0.9668, 0.8405, 0.1789], ["N", 0.6101, 0.7152, 0.6267], ["Lu", 0.052, 0.6741, 0.5962], ["La", 0.6289, 0.6388, 0.8126], ["O", 0.1223, 0.8032, 0.7017], ["Lu", 0.312, 0.355, 0.8373], ["La", 0.9357, 0.5613, 0.8289], ["O", 0.2236, 0.1931, 0.7954], ["O", 0.8378, 0.9117, 0.9805], ["La", 0.2382, 0.6721, 0.8215], ["O", 0.3958, 0.8092, 0.4652], ["O", 0.3779, 0.0224, 0.6877], ["Lu", 0.3335, 0.3637, 0.4009], ["O", 0.9044, 0.7011, 0.6893], ["O", 0.9235, 0.3649, 0.8613], ["O", 0.2934, 0.509, 0.9224], ["La", 0.809, 0.7602, 0.0933], ["N", 0.094, 0.0847, 0.2657], ["O", 0.2154, 0.2917, 0.525], ["O", 0.8392, 0.1738, 0.1453], ["O", 0.0091, 0.0564, 0.6262], ["La", 0.6202, 0.5173, 0.3265], ["O", 0.194, 0.4993, 0.4084], ["La", 0.4685, 0.1229, 0.844], ["O", 0.6892, 0.3413, 0.9662], ["O", 0.4902, 0.5276, 0.7332], ["O", 0.7019, 0.6963, 0.3688], ["O", 0.3171, 0.7433, 0.9958], ["La", 0.3034, 0.0373, 0.2775], ["Lu", 0.6624, 0.492, 0.0481], ["N", 0.4648, 0.487, 0.4463], ["La", 0.1425, 0.7922, 0.0777], ["Lu", 0.1134, 0.4318, 0.562], ["O", 0.1779, 0.6201, 0.1856], ["La", 0.024, 0.2063, 0.7844], ["O", 0.3663, 0.2516, 0.97], ["La", 0.0293, 0.5339, 0.3033], ["La", 0.5602, 0.8307, 0.3412], ["Lu", 0.8165, 0.2866, 0.3015], ["O", 0.5183, 0.0273, 0.292], ["La", 0.7692, 0.7655, 0.5506], ["N", 0.9951, 0.3538, 0.2596], ["O", 0.7774, 0.456, 0.1808], ["O", 0.7239, 0.2672, 0.6314], ["O", 0.5469, 0.6323, 0.9987], ["O", 0.6403, 0.225, 0.2639], ["O", 0.985, 0.3089, 0.6041], ["Lu", 0.3258, 0.1777, 0.612], ["O", 0.2111, 0.8604, 0.2592], ["O", 0.3425, 0.0199, 0.0695], ["O", 0.0407, 0.714, 0.9176], ["La", 0.975, 0.8751, 0.8048], ["La", 0.6045, 0.138, 0.432], ["La", 0.0384, 0.9041, 0.3414], ["O", 0.651, 0.8588, 0.1554], ["Lu", 0.7208, 0.9913, 0.8668], ["O", 0.5998, 0.0667, 0.993], ["O", 0.6196, 0.0708, 0.7357], ["Lu", 0.1333, 0.251, 0.1972]]}, "structure_after_r2scan": {"lattice_angstrom": [[11.974, -0.555, -0.092], [-0.555, 11.938, -0.074], [-0.092, -0.074, 11.949]], "sites_fractional": [["La", 0.4184, 0.6153, 0.5756], ["O", 0.9866, 0.5243, 0.4878], ["La", 0.4944, 0.8098, 0.0249], ["La", 0.901, 0.3074, 0.0415], ["O", 0.1144, 0.7683, 0.4584], ["La", 0.9738, 0.032, 0.0786], ["La", 0.061, 0.1567, 0.4824], ["O", 0.366, 0.7562, 0.7072], ["O", 0.7767, 0.6189, 0.9365], ["Lu", 0.7624, 0.2959, 0.8046], ["O", 0.7873, 0.4047, 0.3956], ["O", 0.6489, 0.9463, 0.5048], ["O", 0.7683, 0.4671, 0.7064], ["La", 0.4539, 0.2652, 0.1469], ["O", 0.4104, 0.1979, 0.4433], ["La", 0.2581, 0.8806, 0.5891], ["O", 0.1089, 0.9892, 0.9425], ["La", 0.5774, 0.3912, 0.6218], ["O", 0.5898, 0.8285, 0.8549], ["N", 0.1166, 0.5514, 0.7004], ["O", 0.8602, 0.1371, 0.4323], ["Lu", 0.8527, 0.3993, 0.5614], ["O", 0.2151, 0.0434, 0.4962], ["La", 0.6525, 0.0517, 0.158], ["La", 0.5351, 0.8869, 0.6701], ["Lu", 0.2223, 0.1415, 0.9673], ["O", 0.4253, 0.6944, 0.23], ["La", 0.2541, 0.6903, 0.3366], ["N", 0.0806, 0.2203, 0.0271], ["N", 0.8463, 0.1434, 0.8407], ["O", 0.5426, 0.4498, 0.1554], ["La", 0.8031, 0.0775, 0.6223], ["N", 0.3087, 0.3507, 0.2273], ["N", 0.4577, 0.2648, 0.7084], ["La", 0.3694, 0.5413, 0.0968], ["O", 0.7914, 0.9051, 0.7183], ["N", 0.9644, 0.8455, 0.1779], ["N", 0.6031, 0.7067, 0.6216], ["Lu", 0.0438, 0.6747, 0.5951], ["La", 0.6228, 0.6423, 0.8084], ["O", 0.124, 0.8065, 0.7042], ["Lu", 0.3559, 0.3705, 0.8229], ["La", 0.9273, 0.5669, 0.8267], ["O", 0.2337, 0.215, 0.7927], ["O", 0.8439, 0.9059, 0.9728], ["La", 0.2353, 0.6637, 0.8285], ["O", 0.3905, 0.7898, 0.4683], ["O", 0.3829, 0.0205, 0.6802], ["Lu", 0.3426, 0.3721, 0.4071], ["O", 0.8978, 0.7025, 0.6796], ["O", 0.9269, 0.3732, 0.8555], ["O", 0.2954, 0.5013, 0.9239], ["La", 0.802, 0.7568, 0.0991], ["N", 0.0998, 0.1019, 0.2821], ["O", 0.2189, 0.2952, 0.5301], ["O", 0.8305, 0.1479, 0.1473], ["O", 0.9996, 0.0594, 0.6518], ["La", 0.6402, 0.5114, 0.3272], ["O", 0.257, 0.524, 0.4569], ["La", 0.4759, 0.123, 0.8356], ["O", 0.7049, 0.3453, 0.9631], ["O", 0.4705, 0.5078, 0.739], ["O", 0.7013, 0.6996, 0.3711], ["O", 0.31, 0.7376, 0.0099], ["La", 0.2964, 0.0512, 0.2997], ["Lu", 0.671, 0.4986, 0.0387], ["N", 0.4999, 0.464, 0.4598], ["La", 0.1337, 0.7842, 0.0818], ["Lu", 0.125, 0.4417, 0.5609], ["O", 0.1234, 0.6244, 0.1987], ["La", 0.0298, 0.2204, 0.7872], ["O", 0.4034, 0.2726, 0.9585], ["La", 0.9592, 0.5322, 0.2847], ["La", 0.5507, 0.8164, 0.3435], ["Lu", 0.8297, 0.2493, 0.3066], ["O", 0.5075, 0.008, 0.301], ["La", 0.7631, 0.7712, 0.5525], ["N", 0.9778, 0.3519, 0.232], ["O", 0.7906, 0.5449, 0.1678], ["O", 0.7282, 0.2591, 0.6132], ["O", 0.5449, 0.6243, 0.9977], ["O", 0.6461, 0.2154, 0.28], ["O", 0.9906, 0.3077, 0.6013], ["Lu", 0.3228, 0.1732, 0.6078], ["O", 0.2086, 0.8723, 0.2626], ["O", 0.3186, 0.1068, 0.1127], ["O", 0.0462, 0.714, 0.9155], ["La", 0.9824, 0.8841, 0.7987], ["La", 0.5824, 0.1296, 0.442], ["La", 0.0378, 0.9077, 0.3431], ["O", 0.6449, 0.854, 0.1612], ["Lu", 0.7252, 0.9857, 0.8711], ["O", 0.5822, 0.029, 0.9846], ["O", 0.6249, 0.0632, 0.7423], ["Lu", 0.133, 0.2686, 0.1998]]}, "run_times": ["r²SCAN and HSE06 on the channel's crystal in our DFT code (4 atoms): 11 s on 16 vCPUs (Intel Xeon).", "melt, quench and vibrations of the glass with PET-MAD, 6 runs (95 atoms): 1,279 to 1,989 s each on 4 vCPUs (AMD EPYC).", "r²SCAN relaxation of the glass in our DFT code, 6 runs (95 atoms): 435 to 1,860 s each on 16 vCPUs (Intel Xeon).", "levels of the glass in our DFT code, once with HSE06 and twice with dielectric-dependent PBE0, 6 runs (95 atoms): 845 to 1,136 s each on 16 vCPUs (Intel Xeon).", "melt and quench of the insulator on the channel with PET-MAD, 10 runs (278 atoms): 510 to 1,710 s each on 16 vCPUs (AMD EPYC, Intel Xeon).", "r²SCAN relaxation of the stack in our DFT code, 10 runs (368 atoms): 792 to 2,317 s each on 16 vCPUs (Intel Xeon)."]}